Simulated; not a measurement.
{"formula": "CaGeO3", "space_group": "P-1", "property": "point defect", "of": {"defect": "N on O's site", "site": ["O", "2i", 0.1984, 0.9793, 0.3776]}, "method": {"name": "r²SCAN supercell at one k-point, searched from several starting structures in PBEsol, corrected for its size, and set against HSE06's band edges", "program": "VASP 6.6.1, with our DFT code for the band edges and the permittivity, and pydefect 0.10.1 for the correction", "known_error": "Twenty-four acceptors' levels were 0.26 eV from measured ones on average, and mostly too deep; formation energies were 0.5 eV off for Schottky and Frenkel pairs, nearly all in halides, and a like calculation of neutral oxygen vacancies was 0.8 eV off."}, "notes": ["The remaining notes are on the crystal's structure and ground state.", "A crystal with this formula and space group has been made, but this one began from another, predicted structure, and needn't have the same arrangement of atoms.", "The gap in r²SCAN is typically 20 to 30% too narrow, by our tests."], "caution": "Some of these results are doubtful; see the notes after them.", "structure": {"cell": {"a": 6.835, "b": 6.846, "c": 9.399, "alpha": 84.84, "beta": 70.65, "gamma": 77.32}, "sites": [["Ca", "2i", 0.0652, 0.4325, 0.1678], ["Ca", "2i", 0.2436, 0.2746, 0.4924], ["Ca", "2i", 0.2821, 0.8932, 0.8681], ["Ge", "2i", 0.1505, 0.9091, 0.2162], ["Ge", "2i", 0.2781, 0.7748, 0.4965], ["Ge", "2i", 0.4786, 0.4427, 0.8093], ["O", "2i", 0.0288, 0.2451, 0.7408], ["O", "2i", 0.0905, 0.1015, 0.0964], ["O", "2i", 0.0947, 0.6247, 0.5651], ["O", "2i", 0.1984, 0.9793, 0.3776], ["O", "2i", 0.2246, 0.5455, 0.9171], ["O", "2i", 0.3617, 0.8837, 0.6165], ["O", "2i", 0.3737, 0.3717, 0.2286], ["O", "2i", 0.4096, 0.7788, 0.104], ["O", "2i", 0.4803, 0.358, 0.634]], "relaxed_in": "r²SCAN", "starting_structure": "a calculated one from the Alexandria database"}, "values": {"host_band_gap_eV": 5.22, "stable_charges": [0, -1], "further_charges_may_be_stable": true, "transition_levels": [{"charges": "0/-1", "above_valence_band_eV": 2.35, "below_conduction_band_eV": 2.87}], "formation_energy_with_fermi_level_at_valence_band_top_eV": {"0": 2.71, "-1": 5.06}, "formation_energy_with_fermi_level_in_mid_gap_eV": 2.45, "growth_for_these_energies": {"favours_the_defect": "most", "chemical_potentials_from_elements_at_0_K_eV": {"N": -1.03, "O": -2.82}, "in_equilibrium_with": ["the phases into which the crystal would decompose, in its place", "elemental Ge", "N₂ gas at 1000 K and 1 bar", "solid CaGe₂O₅ from the Materials Project", "solid Ca₂GeO₄ from the Materials Project"]}, "unpaired_electrons": {"0": 1, "-1": 0}, "capture_of_a_carrier": {"charge_before": 0, "captures": "electron", "zero_phonon_line_eV": 2.87, "relaxation_energy_eV": 1.25, "mean_phonon_energy_meV": 59, "huang_rhys_factor": 21.2, "classical_barrier_to_nonradiative_capture_eV": 0.52, "emission_peak_if_radiative_eV": 1.62, "emission_width_at_300_K_eV": 0.71}}, "ground_state": {"method": "r²SCAN", "program": "our DFT code", "energy_above_hull_meV_per_atom": 21, "magnetic_order": "none"}, "notes_on_the_results": {"notes": ["Charges from +1 to −1 were calculated, in a supercell of 90 atoms whose images lie 10.7 Å apart. There, at one mean-value k-point, away from Γ, VASP relaxed eleven defect structures with PBEsol, and then, with r²SCAN, the best at each charge that the defect held. A relaxation stops, often at its first step in the second functional, once it is predicted to gain under 4 meV more in the first or 8 meV in the second, and that gain is counted. One that runs out of steps may have up to 50 meV left. The size correction (after Kumagai and Oba) uses a static permittivity of 8.3 to 14.5 by axis. Of three sites it is on the one that is lowest at a charge of −1, by 1.02 and 1.18 eV in PBEsol. Its other charges were started only there, and on another site its levels may differ. Of the nine sites that O has, only three were calculated.", "Aligned by the mean electrostatic potential, HSE06's valence-band top lies 0.78 eV below r²SCAN's, and its conduction-band bottom 0.32 eV above r²SCAN's, whose gap is 4.13 eV with the supercell's settings. Unless it is said below, a deep level stays put while those edges move, so its depth changes by that edge's shift.", "At a charge of −1, it has 2 Ge at 1.78 to 1.81 Å and 1 Ca at 2.39 Å, where O had 2 Ge at 1.78 to 1.81 Å and 1 Ca at 2.50 Å. At a charge of 0, with one unpaired electron and 77% of the atoms' spin on one N, it has 2 Ge at 1.87 Å and 1 Ca at 2.50 Å, where O had 2 Ge at 1.78 to 1.81 Å and 1 Ca at 2.50 Å. At a charge of +1, it has 2 Ge at 1.87 Å and 1 Ca at 2.51 Å, where O had 2 Ge at 1.78 to 1.81 Å and 1 Ca at 2.50 Å.", "These energies put the crystal 12 meV per atom above its competing phases of other formulas, which is within the functional's error, so it is taken as level with them, which narrows the chemical potentials' range or fixes them.", "At a charge of 0 the defect can capture an electron from the conduction-band bottom, which frees 2.87 eV. The atoms then move, by 2.6 amu^½ Å in mass-weighted distance, and give 1.25 eV to phonons, so the emission peaks at 1.62 eV. Of that relaxation, 0.42 eV is the correction for the cell's size, mostly for the ions' polarisation beyond it. The motion and its forces are only those within the cell. By the forces that set off that motion, the phonons' mean energy is 59 meV, and so the Huang–Rhys factor is 21. That makes the band 0.64 eV wide at half its height in the cold, and 0.71 eV at 300 K. The two states' parabolas cross 0.52 eV up, which is the classical barrier to capture without light. Any error in HSE06's gap passes into these energies. Stiff modes rule the phonons' mean energy, so the Huang–Rhys factor is a lower bound. The electron is taken from its band's edge, though by this method it first traps itself in this crystal, by 0.34 eV, which would lower the zero-phonon line by as much. In our tests in GaN, this method's emission peaks were 0.15 to 0.9 eV too low.", "At a charge of +1, but for the move of the valence-band top to HSE06's, holes are bound hardly more deeply than in the perfect crystal, if at all, and may lie on the host. So that charge isn't counted. Whether a charge more positive than 0 is stable isn't known, since that turns on an energy that this method can't give.", "These numbers aren't settled, and are only for information. With the Fermi level at the valence-band top, the formation energy came out at 2.68 eV at a charge of +1. Counted from the valence-band top, the runs put the level (+1/0) at 0.03 eV.", "N₂ and O₂ are taken as no richer than at 1000 K and 1 bar, and all else is at 0 K. With the Fermi level less than 0.16 eV below the conduction-band bottom its energy is below zero, so it would form until it had pushed the Fermi level back.", "Only the nearest neighbours are listed, so longer bonds may be left out. HSE06 often makes so wide a gap too narrow, by a few tenths of an eV or, in the widest, by over 2 eV, so levels may lie further from one edge or both than is given, and one just inside the true gap may be missed. The edges' error also passes into the formation energies of charged states, and of those with a shallow or localised carrier.", "The remaining notes are on the crystal's structure and ground state.", "The crystal lies 21 meV per atom above another structure of this formula, one from the Materials Project in space group I4_1/a."]}, "run_times": {"this_property": ["Our DFT code, r²SCAN single point (30 atoms, 24 k-points): 34 s on 4 vCPUs (Intel Xeon).", "Our DFT code, HSE06 single point with band energies (30 atoms, 18 k-points, bands at 3 k-points): 4.2 min on 16 vCPUs (Intel Xeon).", "Our DFT code, r²SCAN single point with band energies (30 atoms, 60 k-points, bands at 4 k-points): 9 s on 16 vCPUs (AMD EPYC).", "Our DFT code, r²SCAN DFPT Γ-point phonons, permittivity and Born charges with their ground state (30 atoms, 24 k-points, further k-points of its own for the field's response): 79 s on 16 vCPUs (AMD EPYC).", "pydefect, finite-size charge corrections, 12 runs: 2 to 3 s each on 4 vCPUs (AMD EPYC), summing to 27 s.", "Its runs, timed or not, include those on the perfect crystal, and any on an element, but not those behind its hull of competing phases."]}}